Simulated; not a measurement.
{"formula": "SrCa4O5", "space_group": "C2/m", "property": "surface energy and band edges", "of": {"face": "(0 1 0)", "termination": "SrCa4O5, with SrCa4O5 at 1.72 Å beneath it as cut"}, "method": {"name": "r²SCAN on a slab, with HSE06 for the band edges that are marked so", "program": "dft", "known_error": "In our tests on ten faces, ionisation energies were on average 0.4 eV off in HSE06 and 0.8 in r²SCAN, and up to 1.1 and 1.7 too low (MgO), and seven faces' affinities 0.3 and 0.4 eV off on average, and up to 0.9 and 1.2; the surface energy is untested."}, "notes": ["The band edges are the crystal's own, and leave out the face's states in the gap.", "The cut breaks 19.0 Ca–O (2.37 to 2.44 Å) and 4.8 Sr–O (2.51 Å) bonds per nm², for the two new faces together.", "The slab is bare and stoichiometric. A learned potential (PET-OMat) chose its cut and starting positions, from which r²SCAN relaxed it, with its middle held. A reconstruction may have been missed.", "The remaining notes are on the crystal's structure and ground state.", "The gap in r²SCAN is typically 20 to 30% too narrow, by our tests."], "caution": "Some of these results are doubtful; see the notes after them.", "values": {"surface_energy_J_per_m2": 1.57, "ionisation_energy_eV": 4.23, "electron_affinity_eV": 0.14, "ionisation_energy_hse06_eV": 4.85, "electron_affinity_hse06_eV": -0.32, "gap_at_face_eV": 2.58, "filled_surface_states_above_valence_top_eV": 0.6, "empty_surface_states_below_conduction_bottom_eV": 0.9, "tensile_surface_stress_averaged_over_directions_N_per_m": 0.8, "outer_atoms_move_out_from_slab_middle_A": {"Sr": 0.07, "Ca": -0.17, "O": {"least": -0.21, "greatest": -0.11}}}, "structure": {"cell": {"a": 11.429, "b": 3.44, "c": 8.452, "beta": 119.49}, "sites": [["Sr", "2a", 0, 0, 0], ["Ca", "4i", 0.1979, 0, 0.7962], ["Ca", "4i", 0.399, 0, 0.5952], ["O", "2c", 0, 0, 0.5], ["O", "4i", 0.2039, 0, 0.3082], ["O", "4i", 0.3951, 0, 0.1074]], "relaxed_in": "r²SCAN", "starting_structure": "a calculated one from the Alexandria database", "slab": {"atoms": 90, "thickness_A": 15.5, "surface_cell": {"a": 8.45, "b": 10.34, "gamma": 74.1}}}, "ground_state": {"method": "r²SCAN", "program": "dft", "energy_above_hull_meV_per_atom": 20, "magnetic_order": "none"}, "notes_on_the_results": {"notes": ["The lowest of the face's empty states lies only 1.04 eV under the vacuum level, and so may reach well outside the face."]}, "run_times": {"this_property": ["The learned potential PET-OMat, first guess at the structure, which DFT may not use (10 atoms): 9 s on 4 vCPUs (AMD EPYC).", "The learned potential PET-OMat, screening and relaxations of candidate slabs, 3 runs (at most 128 atoms): from 33 s (1 face) to 4.3 min (18 faces) on 16 vCPUs, summing to 5.6 min.", "r²SCAN relaxation in a fixed cell, 2 runs (50 atoms, cell with vacuum, 4 steps): 45 s (5 k-points) and 2.4 min (9 k-points) on 4 vCPUs (Intel Xeon).", "r²SCAN relaxation in a fixed cell, 4 runs (cell with vacuum): from 35 s (80 atoms, 5 k-points, 5 steps) to 58 s (80 atoms, 9 k-points, 4 steps) on 16 vCPUs (Intel Xeon), summing to 3.0 min.", "r²SCAN single point, 6 runs: from 15 s (10 atoms, 120 k-points) to 93 s (50 atoms, 12 k-points, cell with vacuum) on 4 vCPUs, summing to 4.3 min.", "r²SCAN single point, 6 runs (cell with vacuum): from 9 s (50 atoms, 4 k-points) to 63 s (80 atoms, 9 k-points) on 16 vCPUs, summing to 3.0 min.", "r²SCAN single point with band energies, 3 runs (cell with vacuum): from 1.9 min (80 atoms, 9 k-points, bands at 20 k-points) to 2.0 min (90 atoms, 6 k-points, bands at 17 k-points) on 16 vCPUs (Intel Xeon), summing to 6.0 min.", "r²SCAN single point with band energies, 2 runs (10 atoms, bands at 1 k-point): 6 s (36 k-points) and 7 s (54 k-points) on 4 vCPUs (Intel Xeon).", "HSE06 single point, 4 runs: from 8 s (10 atoms, 36 k-points) to 1.9 min (60 atoms, 4 k-points, cell with vacuum) on 16 vCPUs (Intel Xeon), summing to 4.3 min.", "Together these used 6.4 vCPU-hours.", "These runs were for 3 cuts of its faces together."]}}